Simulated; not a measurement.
{"formula": "MgZrPtAg", "space_group": "F-43m", "property": "orbital make-up of the electronic states", "method": {"name": "r²SCAN, with Löwdin's projections of the states", "program": "our DFT code", "known_error": "In our tests on 61 crystals, our DFT code and VASP agreed within 0.05 eV on a centre and 1 point on a share nine times in ten, but another choice of orbitals often changes a share by 10 to 60% of itself, and typically moves a centre by 0.1 eV, or by 0.3 for an early metal's d and 0.7 for a metal's p."}, "notes": ["Our DFT code projects the states on free atoms' orbitals, made orthogonal by Löwdin's method, and our own script averages over energy, so counts and shares are approximate.", "A shell's centre is the mean energy of the middle 80% of its filled states, over all its element's atoms, and its marks are the means around their 10% and 90% points. Its count includes its share of the bonds, so a formally empty shell has one too.", "Energies are from the Fermi level, and states are counted down to −12 eV, or −17 for Zr 4d. A shell may have gaps between its marks, so its centre is a mean and needn't be a level. Weight in a distant band can pull a mark far out, and the centre too.", "Densities of states are of both spins, and are converged to about 5%, except beside narrow peaks and in dips. Those at the Fermi level are averaged over about 0.1 eV, so beside a steep edge they take in its tail.", "The rest of the states lies in shells that aren't named, such as most elements' outer s, or in no orbital, as between the atoms. Most metals' empty p shells aren't projected on, so their neighbours' counts and shares take in part of that weight.", "These states are calculated without spin–orbit coupling, which would split Pt 5d."], "structure": {"cell": {"a": 6.601}, "sites": [["Mg", "4a", 0, 0, 0], ["Zr", "4b", 0.5, 0.5, 0.5], ["Pt", "4c", 0.25, 0.25, 0.25], ["Ag", "4d", 0.75, 0.75, 0.75]], "relaxed_in": "r²SCAN", "starting_structure": "a calculated one from the Open Quantum Materials Database"}, "values": {"filled_shells": {"Zr 4d": {"electrons_per_atom": 3.2, "centre_eV": -2.47, "lower_mark_eV": -5.6, "upper_mark_eV": -0.2}, "Pt 5d": {"electrons_per_atom": 9.1, "centre_eV": -3.55, "lower_mark_eV": -4.8, "upper_mark_eV": -2.4}, "Ag 4d": {"electrons_per_atom": 9.8, "centre_eV": -5.56, "lower_mark_eV": -6.1, "upper_mark_eV": -4.2}}, "states_at_the_fermi_level_per_eV_per_atom": 0.63, "mean_states_per_eV_per_atom_in_ranges_from_the_fermi_level": {"−1.5 to 0 eV": 0.5, "−0.3 to 0 eV": 0.62, "0 to 0.3 eV": 0.69, "0 to 1.5 eV": 0.41}, "shares_at_the_fermi_level_percent": {"Zr 4d": 59, "Pt 5d": 10, "Ag 4d": 5, "the rest": 26}, "states_at_the_fermi_level_per_eV_per_atom_of_its_element": {"Zr 4d": 1.48, "Pt 5d": 0.26, "Ag 4d": 0.12}}, "ground_state": {"method": "r²SCAN", "program": "our DFT code", "energy_above_hull_meV_per_atom": 102, "magnetic_order": "none"}, "notes_on_the_results": {"notes": ["Within 1.5 eV of the Fermi level the density of states, per eV and atom and averaged over about 0.1 eV, is highest (0.70) at +0.20 eV. It stays above half of that from −1.08 to +0.42 eV. Within 1.5 eV of the Fermi level it is lowest (0.16) at +0.65 eV."]}, "run_times": {"this_property": ["Our DFT code, r²SCAN single point with density of states (4 atoms, 9×9×9 k-mesh, 17×17×17 k-mesh for the density of states): 30 s on 4 vCPUs (Intel Xeon)."]}}